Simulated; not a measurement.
{"formula": "Zr3RhPtAuZn3", "space_group": "P-6", "property": "Mössbauer parameters", "of": {"nucleus": "197Au"}, "method": {"name": "r²SCAN", "program": "dft", "known_error": "Those of linear gold(I) were 11 to 38% too small, and those of square-planar gold(III) up to 1.9 mm/s off, most of all where the measured one is near zero."}, "notes": ["Spin–orbit coupling is left out, which can move the gradients at and beside Pt and Au. In our tests it moved some heavy elements' by next to nothing, and Bi's in Bi₂Se₃ by over half.", "The line was fitted to shifts from −1.47 to +2.45 mm/s, so one outside that range may be further off."], "values": {"sites": {"Au": {"isomer_shift_mm_per_s": null, "quadrupole_splitting_mm_per_s": 2.12, "Vzz_1e21_V_per_m2": 20.0, "asymmetry": 0, "Vzz_axis": "along c"}}}, "structure": {"cell": {"a": 7.27, "c": 3.421}, "sites": [["Zr", "3j", 0.0671, 0.3262, 0], ["Rh", "1b", 0, 0, 0.5], ["Pt", "1d", "1/3", "2/3", 0.5], ["Au", "1e", "2/3", "1/3", 0], ["Zn", "3k", 0.3931, 0.3328, 0.5]], "relaxed_in": "r²SCAN", "starting_structure": "a calculated one from the Open Quantum Materials Database"}, "ground_state": {"method": "r²SCAN", "program": "dft", "energy_above_hull_meV_per_atom": 4, "magnetic_order": "none"}, "notes_on_the_results": {"notes": ["The parameters are for atoms at rest. Velocities are for the γ ray of 77.3 keV. The splitting has the sign of eQVzz, for the ground level's tabulated quadrupole moment Q of +547 mb (Stone, IAEA, INDC(NDS)-0833, 2021).", "At Au the isomer shift comes out as +5.00 mm/s.", "By Löwdin's projections in the DFT code, Au's d orbitals hold 9.66 electrons, and dxy + dx²−y² − (dxz + dyz)/2 − dz² is −0.06, with z along the axis of Vzz. These counts move charge from anions to cations, so they compare only between sites with like neighbours, and to about 0.03 electron. A positive imbalance makes Vzz more positive, but uneven p orbitals, which aren't counted, often outweigh it.", "The isomer shift is against a source in Pt, from the density at the nucleus by a straight line that is fitted to the measured shifts of 12 sites. It misses those by nearly a fifth of their range, so the shift isn't given as a value."]}, "run_times": {"this_property": ["r²SCAN single point with electric field gradients (9 atoms, 3,456 k-points): 2.5 min on 4 vCPUs (Intel Xeon).", "r²SCAN single point with electric field gradients on a coarser k-mesh as a check (9 atoms, 1,425 k-points): 57 s on 4 vCPUs (Intel Xeon).", "r²SCAN single point (9 atoms, 686 k-points): 40 s on 4 vCPUs (AMD EPYC).", "Together these used 17 vCPU-minutes."]}}